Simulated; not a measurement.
{"formula": "ZrRh4Zn2Si", "space_group": "P4/mmm", "property": "optical response and colour of a metal", "method": {"name": "r²SCAN", "program": "dft", "known_error": "In our tests on 21 metals, its reflectance near 633 nm missed the measured one by 4 percentage points in the median, but by 19 to 28 in copper, TiN and AuAl₂, and in an earlier test by 38 in VN."}, "notes": ["The spectrum is that of independent particles, without local fields or spin–orbit coupling. The free electrons' damping isn't calculated, but taken as 0.1 eV. The transitions between bands are smeared by 0.1 eV, and their lifetimes, which would smooth peaks and dips, are left out.", "A reflectance is a flat surface's at normal incidence, and the colour is that of its mirror reflection in daylight. They and ε are means over polarisations. The film is free-standing and has that mean ε, and the sunlight is AM1.5G. The sphere is far smaller than the wavelength, and a value for a range is a mean over photon energy. The dip is the lowest clear local minimum from 390 to 750 nm, and its place is only rough.", "The lowest plasmon is taken as the first energy at which ε₁ rises through zero with an ε₂ under 2, or under 5 if that zero is sharp. The strongest peak of energy loss can lie far higher. Over 8 eV ε₁ often grazes zero, so the plasmon can be many eV wide, and another zero could have counted. Its energy hasn't been tested against measurement."], "structure": {"cell": {"a": 4.18, "c": 6.424}, "sites": [["Zr", "1a", 0, 0, 0], ["Rh", "4i", 0, 0.5, 0.2736], ["Zn", "1b", 0, 0, 0.5], ["Zn", "1c", 0.5, 0.5, 0], ["Si", "1d", 0.5, 0.5, 0.5]], "relaxed_in": "r²SCAN", "starting_structure": "a calculated one from the Open Quantum Materials Database"}, "values": {"unscreened_plasma_energy_of_free_electrons_eV": 3.36, "least_unscreened_plasma_energy_over_polarisations_eV": 3.0, "polarisation_of_plasmon_and_onset": "along c", "lowest_plasmon_eV": 17.55, "interband_onset_eV": null, "reflectance_percent": {"450 nm": 54, "550 nm": 52, "633 nm": 50, "650 nm": 49}, "permittivity_at_633_nm": {"ε1": 12, "ε2": 21}, "dip_in_reflectance": {"wavelength_nm": 660, "reflectance_percent": 48}, "interband_ε2": {"0.5 eV": 13, "0.75 eV": 43, "1 eV": 31, "1.25 eV": 25, "1.5 eV": 24, "2 eV": 22, "3 eV": 18, "5 eV": 11}, "colour_CIELAB": {"L*": 77, "a*": -1, "b*": -2, "C*": 2}, "sunlight_absorbed_by_an_opaque_piece_percent": 46, "daylight_through_a_10_nm_film_percent": 18, "width_of_hyperbolic_range_eV": 0.0, "absorption_of_a_small_sphere_in_water_um2_per_um3": {"400 to 700 nm": 11, "700 to 1350 nm": 4.3}, "mean_interband_ε2_from_800_to_2500_nm": 30}, "ground_state": {"method": "r²SCAN", "program": "dft", "energy_above_hull_meV_per_atom": 0, "magnetic_order": "none"}, "notes_on_the_results": {"notes": ["The free electrons' plasma energy is 3.36 eV (3.0 across c and 4.0 along c). The plasmon is given for light polarised along c, where the crystal conducts best. That polarisation's ε₁ first rises through zero at 0.46 eV, but with an ε₂ of 24 that is too damped to count as a plasmon. The lowest zero that is sharp, or has little loss, is the plasmon at 17.55 eV.", "Up to 8 eV, the mean ε₂ of the transitions between bands has local peaks of 43 at 0.8 eV and 26 at 2.5 eV. For light polarised along c, the ε₂ of the transitions between bands is already over 1 at 0.3 eV, the lowest energy that is looked at, so no onset is given. A clear window, in which it stays under 1 just above the plasmon, is looked for only where the plasmon lies under 5 eV.", "The absorption of a small sphere of it in water has no strong, clear peak between 0.5 and 5 eV, but rises to 44 μm² per μm³ by 5 eV. The sphere's plasmon needs ε₁ near −3.5 and a small ε₂.", "From 2.73 eV to 3.43 eV, ε₁ is negative for one polarisation and positive for another, and that is the widest of several such stretches. But to count as hyperbolic it has to be larger in size than ε₂ in both, and no such range is 0.05 eV wide. Within that stretch it comes nearest at 3.33 eV, where ε is 1.0 + 15i across c and −0.95 + 14i along c."]}, "run_times": {"this_property": ["r²SCAN single point with independent-particle optics (8 atoms, 512 k-points, 61 empty bands, k·p interpolation between the k-points): 6.7 min on 4 vCPUs (AMD EPYC)."]}}